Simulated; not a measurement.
{"defect": "a dangling bond on N, backed by two Ga and one Al", "passivant": "F", "place": "1.1 Å into the Al₀.₂₅Ga₀.₇₅N from interface 2, the N face, (000-1), of Al₀.₂₅Ga₀.₇₅N under SiO₂", "stack": "SiO₂ on the polar faces of Al₀.₂₅Ga₀.₇₅N", "series": ["one dangling bond's passivants (at H175, a dangling bond on N, backed by two Ga and one Al) in a stack of SiO₂ on the polar faces of Al₀.₂₅Ga₀.₇₅N, by the passivant", "F on the dangling bonds in a stack of SiO₂ on the polar faces of Al₀.₂₅Ga₀.₇₅N"], "model": "The clean cell has 266 atoms and is 11.5 × 11.5 Å in the plane. It repeats 12 Å of Al₀.₂₅Ga₀.₇₅N and 13 Å of amorphous SiO₂, with no vacuum. In the plane the Al₀.₂₅Ga₀.₇₅N has r²SCAN's lattice constant of GaN (a = 3.184 Å). About a quarter of each plane's cations are Al, at random, but its band edges are an ordered alloy's. The film is one small, fully bonded network of about 2.3 g/cm³, which stands in for the glass. Interface 1 has nine Ga–O and three Al–O bonds to the film. Interface 2 has seven N–Si and four N–Ga bonds to the film, with four Ga atoms in the film beside it. Both faces' bonding was chosen by counting electrons, to fill every bond and to offset the crystal's polarisation. The cell has one threefold Al atom and three threefold O atoms. The cell began with the bonds of a model of SiO₂ on the polar faces of GaN. That is one of 48 networks that were annealed by switching bonds under a model of springs, with six H atoms on chosen sorts of site. The learned potential PET-MAD relaxed the lowest, and r²SCAN chose among eight for a low energy, a clean gap, a small field in the channel and a usual density. The cell was aged until 47 anneals and pushes with PET-MAD proposed nothing that r²SCAN put 0.01 eV lower. r²SCAN then relaxed its atoms and its period. A real interface has many local structures, and this is only one.", "method": "Plane-wave PAW DFT in our DFT code, with waves that fade out about a cutoff of 510 eV and end at 561, the one k-point (¼, ¼, ¼) and 0.01 eV of Gaussian smearing. The meta-GGA r²SCAN and the screened hybrid HSE06 each relaxed all the atoms, at a fixed lattice. The learned potential PET-MAD, which knows no charge, relaxed 12 starts of the bare defect and 40 with the passivant, and proposed their forms. Rough neutral single points, and then the relaxed states' orbitals, suggested which charges could be stable with the Fermi level between about -0.9 and 5.3 eV on HSE06's scale below. No charge past ±4 was tried, nor past ±2 in a cell that differs from the clean one only by an O atom or an added H. r²SCAN relaxed the likeliest forms, and any that were built by rule, with the charge +3, +2, +1, 0 or −1 when bare and +2, +1, 0, −1 or −2 with the passivant. In each charge that the passivated one held, it also relaxed any new form among the lowest two that another learned potential found from those forms and 32 or more distortions. For the passivated defect that search had two rounds, whose starts and forms are counted together, repeats included. The second had more and other distortions, and handed up to twice as many forms to r²SCAN. HSE06 relaxed the lowest of them, and further starts. Each charge's lowest state was then solved again with a free spin and a search for lower electronic states. A charge counts only if it stays at the defect, and its periodic images are removed by this study's own solution of Komsa and Pasquarello's model for layered dielectrics. The single points are only of the charges that HSE06 holds. So small a cell can't show a shallow level. A layer's band edges are calculated apart, in the same functional on a k-mesh, and lined up by the potential at its inner atoms. They are the bulk material's, and lack a thin layer's confinement, though a monolayer's are those of the lone sheet. A crystal's have r²SCAN's shift from spin–orbit coupling, which nothing else has, and a glass's lie in the tails of its bands. No energy has vibrations or temperature.", "known_errors": "Against 10 measured activation energies of H₂'s reaction with dangling bonds and of the H's loss, with zero-point terms, HSE06 was 0.35 eV off on average (16% of their size). That missed our marks, but beat predicting no change between like cases. The others' mean misses were: HISS 0.36 eV (17%), r²SCAN 0.39 eV (18%). At the Si and Ge of a channel, its barriers counted from H₂ in the gas were on average 0.33 eV too low (21%), and its energies to free an H atom 0.48 eV too high (18%). Some of the measured barriers count from H₂ dissolved in the oxide, which could move that first error by 0.1 eV (6%) either way. Those are all in Si, SiGe, SiC or SiO₂, and no other material's, passivant's or step's energy was checked. r²SCAN's anharmonic X–H stretches were on average 2.6% from 12 measured ones, some of them on free surfaces. That failed our check, as it did no better between like cases than predicting no change. Against 10 measured levels of dangling bonds at Si and SiC under SiO₂, HSE06 was 0.58 eV off on average (28% of the gap). That failed our check, as it did no better between like cases than predicting no change. On Si its +1/0 levels were on average 0.31 eV too low (28%), and its 0/−1 levels 0.13 eV too high (12%). On SiC those of a C adatom over a second-layer C, which may not be the measured centre, were 2.01 eV too high (62%). On the hollow site, which was tried afterwards, its +1/0 level was 0.43 eV too low (13%), and its 0/−1 level 0.92 eV too high (28%). Against 46 measured levels of main-group defects in bulk crystals, placed in the middle of such stacks' channels, HSE06 gave a value for 43, and was 0.13 eV off on average (7% of the gap). That missed our marks, but beat predicting no change between like cases. Against 24 measured levels of transition metals placed likewise, HSE06 was 0.18 eV off on average (13% of the gap). That passed our check. Against 9 measured levels in insulators, which are less surely assigned, HSE06 gave a value for 7, and was 0.54 eV off on average (8% of the insulator's calculated gap), mostly too low. That missed our marks, but beat predicting no change between like cases. Against 36 measured valence offsets at insulators, HSE06 was 0.73 eV off on average (36% of their size), mostly too low. That missed our marks, but beat predicting no change between like cases. HSE06's isotropic hyperfine couplings were a median of 22% from 9 measured ones. That missed our marks, but beat predicting no change between like cases. This stack's HSE06 barrier for holes from Al₀.₂₅Ga₀.₇₅N into amorphous SiO₂, at its (0001) face, is 2.27 eV (70%) under one laboratory's measurement. A 4×4 k-mesh moved r²SCAN's formation energies of seven defects by up to 0.03 eV (about 1%) in a stack on Si that is 12 Å wide, and a Si vacancy's by 0.18 eV (about 5%) in one of 11 Å. The search for forms had one round unless the method says two, and it can miss a lower one, above all in a glass. After one round, a harder search put some charge over 0.1 eV lower in r²SCAN in 18 of 70 random defects, by 0.55 eV on average (19% of those formation energies) and up to 1.3. After two, a third round did so in 8 of 50 others, by 0.47 eV on average (23% of those formation energies) and up to 1.0. A state with fewer than two unpaired electrons had our DFT code's light search for lower electronic states, and its standard one lowered none of 180 such states. In 139 defects, VASP's r²SCAN levels on the same structures differed by 0.02 eV on average (0.8% of the first layer's HSE06 gap). In 73 cases drawn at random, a wider search from another seed found a passivated form over 0.1 eV lower in r²SCAN for 21, by up to 3.44 eV (74% of its binding energy). In 69 cases, VASP's r²SCAN binding energy on the same structures differed by 0.03 eV on average (0.5%).", "notes": ["The stack was built round an H atom at this site, so a larger passivant may have less room than one that was there as the insulator grew.", "In each charge the search preferred forms in which the passivant stays as a cap on that atom. One with other bonds can be lower.", "In HSE06's charge −1 the passivant has left the defect's own atoms, and bonds to Ga18 and Si209.", "In HSE06's charge −2 the passivant has left the defect's own atoms, and bonds to Ga18 and Si209.", "The lone interstitial: In HSE06's charge −1 it brings the new bonds Al79–F267, Al84–F267 and Ga87–F267. Charge +1 is lower in part of the gap, with holes in a new bond between two of the stack's anions beside the F.", "Where a charge has rebonded, that goes into its binding and reaction energies too.", "With the passivant: In HSE06's charge −1 and −2 every held start rebonded, so that the defect left the site at which it was made, or spread into the glass. A level to a charge that stayed includes that rearrangement, which needn't be undone when the carrier returns."], "conventions": "Edges, levels and orbitals count from each functional's own valence edge of Al₀.₂₅Ga₀.₇₅N, where that layer comes nearest to the bare defect, though a lone interstitial inside that layer counts from the edge at its own place. A built-in field makes that edge vary with depth, which moves any energy that changes the charge. A binding energy is what it takes to remove the passivant, and a reaction energy is negative where passivation gives energy off. An energy at an edge or at mid-gap has the Fermi level there in Al₀.₂₅Ga₀.₇₅N, and each defect in its lowest held charge. Atoms keep their numbers in the clean stack, added ones follow those, and z runs across the layers. Each near atom is at its periodic image nearest the defect, so a bond may cross the cell's edge. An IAO charge is an atom's charge in our DFT code's intrinsic atomic orbitals.", "band_edges_eV": {"HSE06": {"Al₀.₂₅Ga₀.₇₅N": {"valence": 0.0, "conduction": 3.72}, "amorphous SiO₂": {"valence": -0.88, "conduction": 6.59}}, "HISS": {"Al₀.₂₅Ga₀.₇₅N": {"valence": 0.0, "conduction": 4.6}, "amorphous SiO₂": {"valence": -1.09, "conduction": 7.45}}, "TASK": {"Al₀.₂₅Ga₀.₇₅N": {"valence": 0.0, "conduction": 3.68}, "amorphous SiO₂": {"valence": -0.72, "conduction": 7.78}}, "r²SCAN": {"Al₀.₂₅Ga₀.₇₅N": {"valence": 0.0, "conduction": 2.9}, "amorphous SiO₂": {"valence": -0.59, "conduction": 5.77}}, "G₀W₀ from HSE06, in the bulk crystal, on HSE06's scale, with no like correction to the defect's levels": {"known_error": "G₀W₀'s edges aren't shown to be better than the hybrids'. It has no vertex terms or vibrations, its gap of Si is 1.41 eV, or 26% over the 1.12 measured at room temperature, and a start from r²SCAN made seven crystals' gaps 6 to 15% narrower.", "Al₀.₂₅Ga₀.₇₅N": {"valence": -0.83, "conduction": 3.65}}}, "binding_energy_eV": {"against a free F atom": {"with both in charge 0": {"HSE06": 2.14, "HISS": 2.05, "r²SCAN": 2.25}, "with both in charge −1": {"HSE06": 1.75, "HISS": 1.82, "r²SCAN": 2.14}, "at the valence edge": {"HSE06": 2.14, "HISS": 2.05, "r²SCAN": 2.25}, "at mid-gap": {"HSE06": 2.03, "HISS": 1.95, "r²SCAN": 2.14}, "at the conduction edge": {"HSE06": 3.09, "HISS": 3.63, "r²SCAN": 3.18}}, "against interstitial F, as found at one place 4.8 Å into the Al₀.₂₅Ga₀.₇₅N": {"at the valence edge, with that as the fluoride ion": {"HSE06": 3.2, "r²SCAN": 2.39}, "at mid-gap, with that as the fluoride ion": {"HSE06": 1.23, "r²SCAN": 0.83}, "at the conduction edge, with that as the fluoride ion": {"HSE06": 0.43, "r²SCAN": 0.43}, "at the valence edge, with that in its lowest charge, which in HSE06 is +1": {"HSE06": 0.88, "r²SCAN": 1.29}}}, "reaction_energy_at_mid-gap_eV": {"exchanging atoms with F₂ molecules": {"HSE06": -1.26, "HISS": -1.3, "r²SCAN": -1.28}, "from HF, giving off 1/2 H₂": {"HSE06": 1.65, "HISS": 1.74, "r²SCAN": 1.54}}, "effect on the gap of Al₀.₂₅Ga₀.₇₅N": {"bare, it has a deep level in the gap; with the passivant, it has a deep level in the gap, with a charge that has rebonded": ["HSE06", "HISS", "TASK", "r²SCAN"]}, "lowest_held_charges_as_the_Fermi_level_rises_through_that_gap": {"bare": {"HSE06": ["0", "−1"], "HISS": ["0", "−1"], "TASK": ["0", "−1"], "r²SCAN": ["0", "−1"]}, "passivated": {"HSE06": ["0", "−1", "−2"], "HISS": ["0", "−1", "−2"], "TASK": ["0", "−1", "−2"], "r²SCAN": ["0", "−1", "−2"]}}, "charge_transition_levels_eV": {"bare": {"0/−1": {"HSE06": 1.75, "HISS": 2.21, "TASK": 1.23, "r²SCAN": 1.24}}, "passivated": {"0/−1": {"HSE06": 2.15, "HISS": 2.43, "TASK": 1.28, "r²SCAN": 1.35}, "−1/−2": {"HSE06": 2.37, "HISS": 2.79, "TASK": 1.98, "r²SCAN": 1.85}}}, "agreement_of_the_functionals": {"spread_of_the_binding_energy_at_mid-gap": "0.19 eV, or 9% of HSE06's binding energy", "all_give_the_reaction_with_the_elements_one_sign": true}, "bare_at_mid-gap_in_HSE06": [{"charge": "−1", "net_spin_moment_mu_B": 0, "atoms": [{"atom": "N2", "bonds_angstrom": {"Al16": 1.792, "Ga18": 1.838, "Ga28": 1.846}, "bond_angles_degrees": [113.8, 115.6, 116.7], "iao_charge": -0.99, "iao_charge_in_the_clean_stack": -0.88}], "largest_move_of_a_host_atom_angstrom": {"within 5 Å": 0.15, "beyond": 0.05}, "localised_orbitals": [{"eV": 1.32, "spin": "both", "filling": 1.0, "share_on_the_near_atoms": 0.92, "largest_shares": {"N2": 0.64}}], "included_correction_for_periodic_images_eV": 0.13}], "passivated_in_HSE06": [{"charge": "0", "net_spin_moment_mu_B": 0, "atoms": [{"atom": "F267", "bonds_angstrom": {"N2": 1.429}, "iao_charge": -0.19}, {"atom": "N2", "bonds_angstrom": {"F267": 1.429, "Al16": 1.913, "Ga18": 1.95, "Ga28": 1.963}, "bond_angles_degrees": [100.8, 104.6, 105.5, 113.9, 114.2, 115.8], "iao_charge": -0.46, "iao_charge_in_the_clean_stack": -0.88}], "new_bonds_angstrom": {"N2–F267": 1.43}, "largest_move_of_a_host_atom_angstrom": {"within 5 Å": 0.32, "beyond": 0.07}, "included_correction_for_periodic_images_eV": 0.0, "near_atoms_angstrom": {"F267": [0.05, -0.01, -0.71], "N2": [-0.05, 0.01, 0.71], "Ga18": [1.75, 0.6, 1.19], "Al16": [-0.5, -1.78, 1.22], "Ga28": [-1.44, 1.33, 1.1], "O167": [-0.44, -2.12, -1.92], "O162": [0.83, 2.06, -2.01], "N1": [0.77, -2.96, 0.56], "N9": [-2.18, -2.25, 0.63], "Si205": [0.76, -2.86, -1.22], "O163": [-2.0, 1.56, -1.95], "N3": [-0.92, 3.04, 0.42], "Ga161": [-0.75, 2.79, -1.55], "Ga165": [-2.14, -2.2, -1.37], "O213": [2.15, -2.11, -1.48], "N31": [-0.46, -1.75, 3.06], "N43": [-1.4, 1.3, 3.03], "N33": [1.73, 0.61, 3.11], "Ga47": [-0.05, 0.04, 3.68]}}, {"charge": "−1", "net_spin_moment_mu_B": 1, "atoms": [{"atom": "F267", "bonds_angstrom": {"Si209": 1.783, "Ga18": 2.125}, "bond_angles_degrees": [100.5], "iao_charge": -0.53}, {"atom": "N2", "bonds_angstrom": {"Al16": 1.859, "Ga28": 1.912, "Ga18": 1.921}, "bond_angles_degrees": [116.4, 118.5, 119.3], "iao_charge": -0.63, "iao_charge_in_the_clean_stack": -0.88}], "new_bonds_angstrom": {"Ga18–F267": 2.12, "Si209–F267": 1.78}, "largest_move_of_a_host_atom_angstrom": {"within 5 Å": 0.58, "beyond": 0.07}, "hirshfeld_spins": {"N2": 0.75}, "hyperfine_couplings_MHz": [{"atom": "N2", "isotope": "N-14", "isotropic": 32.3, "principal_values": [-7.6, -7.1, 111.8]}, {"atom": "Ga28", "isotope": "Ga-69", "isotropic": -103.8, "principal_values": [-105.6, -104.6, -101.3]}, {"atom": "F267", "isotope": "F-19", "isotropic": 30.0, "principal_values": [2.0, 2.9, 85.1]}, {"atom": "Al16", "isotope": "Al-27", "isotropic": -30.8, "principal_values": [-32.0, -31.6, -28.8]}], "localised_orbitals": [{"eV": 3.03, "spin": "down", "filling": 0.0, "share_on_the_near_atoms": 0.9, "largest_shares": {"N2": 0.69}}], "included_correction_for_periodic_images_eV": 0.15}, {"charge": "−2", "net_spin_moment_mu_B": 0, "atoms": [{"atom": "F267", "bonds_angstrom": {"Si209": 1.743, "Ga18": 2.185}, "bond_angles_degrees": [100.4], "iao_charge": -0.53}, {"atom": "N2", "bonds_angstrom": {"Al16": 1.777, "Ga28": 1.836, "Ga18": 1.844}, "bond_angles_degrees": [116.4, 119.4, 120.1], "iao_charge": -1.0, "iao_charge_in_the_clean_stack": -0.88}, {"atom": "Ga137", "bonds_angstrom": {"N124": 1.874, "N132": 1.896, "N121": 1.936}, "bond_angles_degrees": [109.9, 112.6, 122.1], "iao_charge": 0.98, "iao_charge_in_the_clean_stack": 0.98}, {"atom": "O151", "bonds_angstrom": {"Si191": 1.619, "Ga140": 1.894}, "bond_angles_degrees": [133.5], "iao_charge": -0.85, "iao_charge_in_the_clean_stack": -0.82}, {"atom": "Ga142", "bonds_angstrom": {"N135": 1.9, "N121": 1.904, "N126": 1.906}, "bond_angles_degrees": [113.5, 113.5, 117.7], "iao_charge": 0.99, "iao_charge_in_the_clean_stack": 0.99}, {"atom": "O154", "bonds_angstrom": {"Si178": 1.646, "Al144": 1.835}, "bond_angles_degrees": [132.5], "iao_charge": -0.91, "iao_charge_in_the_clean_stack": -0.86}], "new_bonds_angstrom": {"Ga18–F267": 2.19, "Si209–F267": 1.74}, "broken_bonds_angstrom": {"Ga137–O151": 2.55, "Ga142–O154": 2.6}, "largest_move_of_a_host_atom_angstrom": {"within 5 Å": 0.56, "beyond": 0.24}, "localised_orbitals": [{"eV": 1.88, "spin": "both", "filling": 1.0, "share_on_the_near_atoms": 0.88, "largest_shares": {"N2": 0.62}}], "included_correction_for_periodic_images_eV": 0.55}], "charges_tried_and_not_held_with_the_passivant": {"r²SCAN": {"+2": "a hole lay in the stack's own filled states, wholly or in part", "+1": "a hole lay in the stack's own filled states, wholly or in part"}}, "run_times": ["r²SCAN relaxation in our DFT code, 32 runs (265 to 267 atoms): 43 to 1,714 s each on 16 vCPUs (AMD EPYC, AMD EPYC 9755, Intel Xeon).", "search of the defect's forms with the learned potential PET-MAD, 5 runs (265 to 267 atoms): 137 to 437 s each on 16 vCPUs (AMD EPYC, Intel Xeon).", "r²SCAN single point with a search for lower states in our DFT code, 10 runs (265 to 267 atoms): 145 to 761 s each on 16 vCPUs (AMD EPYC, Intel Xeon).", "r²SCAN rough single points on the proposed forms in our DFT code, 5 runs (265 to 267 atoms): 42 to 221 s each on 16 vCPUs (Intel Xeon).", "HSE06 relaxation in our DFT code, 4 runs (266 atoms): 20 to 32 s each on one H100.", "HSE06 single point with a search for lower states in our DFT code, 4 runs (265 to 266 atoms): 35 to 72 s each on one H200.", "HSE06 relaxation in our DFT code, 3 runs (265 to 267 atoms): 402 to 645 s each on 32 vCPUs (AMD EPYC, Intel Xeon).", "HSE06 relaxation in our DFT code, 6 runs (265 to 267 atoms): 492 to 2,040 s each on 16 vCPUs (Intel Xeon, Intel Xeon Platinum 8488C).", "HISS single point with a search for lower states in our DFT code, 2 runs (265 atoms): 49 to 55 s each on one H200.", "HISS single point with a search for lower states in our DFT code, 4 runs (266 atoms): 54 to 73 s each on one H100.", "TASK single point with a search for lower states in our DFT code, 3 runs (265 to 266 atoms): 122 to 236 s each on 16 vCPUs (AMD EPYC).", "r²SCAN relaxation in our DFT code, 10 runs (266 atoms): 13 to 28 s each on one H100.", "relaxations with a learned potential, and not DFT, 12 runs (266 to 267 atoms): 6 to 21 s each on one shared H100.", "r²SCAN single point with a search for lower states in our DFT code, 3 runs (266 atoms): 13 to 18 s each on one H100.", "HSE06 single point with a search for lower states in our DFT code, 3 runs (266 atoms): 38 to 47 s each on one H100.", "TASK single point with a search for lower states in our DFT code, 3 runs (266 atoms): 13 to 20 s each on one H100.", "HSE06 single point with a search for lower states in our DFT code, 3 runs (267 atoms): 774 to 1,948 s each on 32 vCPUs (AMD EPYC, Intel Xeon)."]}